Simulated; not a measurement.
{"formula": "ThTa2O7", "space_group": "C2/m", "property": "spin–orbit splittings at the band edges", "method": {"name": "r²SCAN with spin–orbit coupling", "program": "dft", "known_error": "In our tests on 11 semiconductors with no atom heavier than tellurium, r²SCAN's split-off energies were typically 5% under the measured ones (in Carrier and Wei, arXiv:cond-mat/0403409), while its gaps are usually too narrow, and its spin splittings have had only one test against measurement (Sakano et al., arXiv:1205.3005)."}, "notes": ["The bands, and so the gap, were made self-consistent with spin–orbit coupling, with no atom moved.", "The crystal has an inversion, which with time reversal keeps every level twofold, so no band's spins are split.", "Coordinates of k are in the reciprocal axes of the conventional cell.", "The remaining notes are on the crystal's structure and ground state.", "In a wide-gap oxide of Ti, V, Nb, Ta, Mo or W, the gap in r²SCAN is typically 0 to 15% below the measured edge of absorption, by our tests."], "values": {"r²SCAN_gap_without_the_coupling_eV": 3.22, "r²SCAN_gap_with_the_coupling_eV": 3.21, "valence_top_at": "zone-boundary point k = (1, 0, 0)", "conduction_bottom_at": "zone-boundary point k = (1, 0, 0)", "valence_spin_splitting_meV": 0, "valence_spin_splitting_coefficient_α_eV_Å": 0, "conduction_spin_splitting_meV": 0, "conduction_spin_splitting_coefficient_α_eV_Å": 0}, "structure": {"cell": {"a": 15.49, "b": 3.887, "c": 8.354, "beta": 96.01}, "sites": [["Th", "4i", 0.1877, 0, 0.1671], ["Ta", "4i", 0.3918, 0, 0.5198], ["Ta", "4i", 0.4289, 0, 0.1334], ["O", "4i", 0.0855, 0, 0.8891], ["O", "4i", 0.1069, 0, 0.4347], ["O", "4i", 0.3032, 0, 0.6651], ["O", "4i", 0.3051, 0, 0.0027], ["O", "4i", 0.3326, 0, 0.3073], ["O", "4i", 0.4435, 0, 0.8916], ["O", "4i", 0.4875, 0, 0.3587]], "relaxed_in": "r²SCAN", "starting_structure": "a calculated one from the Materials Project"}, "ground_state": {"method": "r²SCAN", "program": "dft", "energy_above_hull_meV_per_atom": 0, "magnetic_order": "none"}, "notes_on_the_results": {"notes": ["Without the coupling, neither edge is a threefold level that lies clear of the other bands, so no split-off energy is given."]}, "run_times": {"this_property": ["r²SCAN+SOC single point with band energies (20 atoms, 48 k-points, with a search for the band edges over many further k-points): 26 s on 16 vCPUs (AMD EPYC)."]}}